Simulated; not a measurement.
{"formula": "C6H12O4S", "space_group": "P2_1", "property": "refractive index and optical absorption", "method": {"name": "r²SCAN+rVV10 by independent particles, moved to HSE06's gap, without excitons, local fields, phonons or spin–orbit coupling", "program": "dft", "known_error": "In our tests on three crystals of molecules or rare-gas atoms the refractive index was 6 to 9% too high, partly because their relaxed cells are denser than the measured ones."}, "notes": ["The onsets rest on HSE06's gap, which is too narrow in such crystals, and leave out excitons, which lower a real edge and so take back much of that error, or reverse it. In our two tests, that gap lay 0.3 and 0.4 eV above the measured edge of absorption.", "Coordinates of k are in the reciprocal axes of the conventional cell.", "The remaining notes are on the crystal's structure and ground state.", "In a crystal of molecules, the gap in r²SCAN+rVV10 was typically 35 to 45% narrower than by G₀W₀ in our tests."], "structure": {"cell": {"a": 4.646, "b": 8.053, "c": 9.609, "beta": 94.4}, "sites": [["C", "2a", 0.1712, 0, 0.3536], ["C", "2a", 0.1661, 0.9932, 0.0906], ["C", "2a", 0.2, 0.2783, 0.2391], ["C", "2a", 0.2471, 0.901, 0.2259], ["C", "2a", 0.2643, 0.4633, 0.2518], ["C", "2a", 0.3054, 0.1722, 0.3654], ["H", "2a", -0.0366, 0.2686, 0.2244], ["H", "2a", 0.0681, 0.5104, 0.9205], ["H", "2a", 0.064, 0.515, 0.6528], ["H", "2a", 0.0928, 0.8357, 0.4949], ["H", "2a", 0.1159, 0.7876, 0.2241], ["H", "2a", 0.1563, 0.5249, 0.161], ["H", "2a", 0.1697, 0.5115, 0.3449], ["H", "2a", 0.2318, 0.9214, 0.0021], ["H", "2a", 0.3816, 0.3055, 0.5364], ["H", "2a", 0.3552, 0.9924, 0.6492], ["H", "2a", 0.4348, 0.2402, 0.7695], ["H", "2a", 0.4586, 0.6631, 0.6281], ["O", "2a", 0.219, 0.2419, 0.4925], ["O", "2a", 0.2594, 0.9073, 0.4766], ["O", "2a", 0.4377, 1.0072, 0.7453], ["O", "2a", 0.4549, 0.36, 0.7579], ["S", "2a", 0.3418, 0.1932, 0.0825]], "relaxed_in": "r²SCAN+rVV10", "starting_structure": "a measured one from the Crystallography Open Database"}, "values": {"refractive_index_at_long_wavelengths": 1.68, "electronic_permittivity": 2.82, "refractive_index_at_589_nm": 1.7, "refractive_index_at_589_nm_by_polarisation": {"at 32° from a": 1.68, "at 28° from c": 1.7, "along b": 1.71}, "birefringence_at_long_wavelengths": 0.027, "birefringence_at_589_nm": 0.029, "abbe_number": 59, "onset_of_direct_absorption_at_1_per_μm_eV": 6.0, "onset_above_band_gap_eV": 0.69, "onset_of_direct_absorption_at_10_per_μm_eV": 7.21, "direct_absorption_at_589_nm_per_μm": 0, "efficiency_of_an_ideal_solar_cell_0.5_μm_thick_by_direct_absorption_percent": 0.0}, "ground_state": {"method": "r²SCAN+rVV10", "program": "dft", "energy_above_hull_meV_per_atom": 159, "magnetic_order": "none"}, "notes_on_the_results": {"notes": ["Every transition is moved up by 1.07 eV, which makes the least direct gap 5.57 eV, as in HSE06. The band gap in HSE06 is 5.31 eV, and without phonons nothing is absorbed between the two.", "The transition across r²SCAN+rVV10's least direct gap, at the zone-boundary point k = (0, 0, 0.5), is forbidden or nearly so: its Kane energy 2|p|²/m is under 0.01 eV. The first transition at that point whose mean Kane energy is 1 eV or more lies 2.92 eV higher.", "Direct absorption that is under 1 per μm, but can still matter in a thick piece, begins at the least direct gap of 5.57 eV.", "Some polarisation reaches 1 per μm at 5.90 eV, and at 6.20 eV all of them do, a spread of 0.30 eV. The first polarisation lies along b and the last at 43° from c, 90° apart. In between, the strongest absorption falls back to 1.3 per μm, at 6.10 eV.", "Up to 13 eV, the mean ε₂, smoothed by 0.1 eV, has a peak of 3.1 at 10.9 eV.", "The remaining notes are on the crystal's structure and ground state.", "Its volume ends 6% smaller than in the measured structure from which it began. The calculation leaves out thermal and zero-point expansion."]}, "run_times": {"this_property": ["HSE06 single point with band energies (46 atoms, 16 k-points, bands at 5 k-points): 36 s on 16 vCPUs (AMD EPYC).", "r²SCAN+rVV10 single point with independent-particle optics (46 atoms, 54 k-points, 164 bands, k·p interpolation between the k-points): 34 s on 16 vCPUs (AMD EPYC).", "r²SCAN+rVV10 single point with independent-particle optics (46 atoms, 54 k-points, 1 k-point for the optics, 69 empty bands): 22 s on 16 vCPUs (AMD EPYC).", "Together these used 25 vCPU-minutes."]}}